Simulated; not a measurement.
{"formula": "Li2GeF6", "space_group": "P4_2/mnm", "property": "point defect", "of": {"defect": "interstitial H"}, "method": {"name": "HSE06 supercell at one k-point, with the atoms held where r²SCAN left them after a search in PBEsol, and corrected for its size", "program": "VASP 6.6.1, with our DFT code for the band gap and the permittivities, and pydefect 0.10.1 for the correction", "known_error": "Hydrogen's levels were 0.09 eV from measured ones on average in eight semiconductors, though in wide gaps it came out deep where a shallow state is also seen."}, "notes": ["Charges from +1 to −1 were calculated, in a supercell of 90 atoms whose images lie 9.9 Å apart. There, at one mean-value k-point, away from Γ, VASP relaxed twelve defect structures with PBEsol, and then, with r²SCAN, the best at each charge that the defect held. A relaxation stops, often at its first step in the second functional, once it is predicted to gain under 4 meV more in the first or 8 meV in the second, and that gain is counted. One that runs out of steps may have up to 50 meV left. The size correction (after Kumagai and Oba) uses a static permittivity of 5.6 to 6.3 by axis.", "Only its likeliest places were calculated, so a lower one may have been missed. Only the nearest neighbours are listed, so longer bonds may be left out.", "The remaining notes are on the crystal's structure and ground state.", "The gap of a halide in r²SCAN is typically 25 to 35% too narrow, by our tests."], "caution": "Some of these results are doubtful; see the notes after them.", "values": {"host_band_gap_eV": 8.81, "stable_charges": [1, -1], "further_charges_may_be_stable": true, "transition_levels": [{"charges": "+1/-1", "above_valence_band_eV": 6.34, "below_conduction_band_eV": 2.47}]}, "structure": {"cell": {"a": 4.558, "c": 8.756}, "sites": [["Li", "4e", 0, 0, 0.3384], ["Ge", "2a", 0, 0, 0], ["F", "4f", 0.2805, 0.2805, 0], ["F", "8j", 0.3096, 0.3096, 0.3493]], "relaxed_in": "r²SCAN", "starting_structure": "a calculated one from the Materials Project"}, "ground_state": {"method": "r²SCAN", "program": "our DFT code", "energy_above_hull_meV_per_atom": 0, "magnetic_order": "none"}, "notes_on_the_results": {"notes": ["VASP then ran HSE06 on three of the defect's structures and on the perfect cell, with the atoms held. Those are the states that were stable in r²SCAN or might become so, and the hybrid hasn't tested any other charge. The valence-band top is the perfect cell's highest level, moved by r²SCAN's step from its k-point to the true top, and the gap of 8.8 eV is HSE06's by our DFT code.", "As the Fermi level rises through the gap, the defect's charge goes from +1 to −1. (+1/−1) lies 6.34 eV above the valence-band top and 2.47 eV below the conduction-band bottom. It takes more than one electron at once, but there the charge 0 lies 0.10 eV higher, so near that a negative U isn't shown.", "Counting from the valence-band top, the study from r²SCAN's energies, in the same gap, has (+1/−1) at 6.28 eV.", "At a charge of +1, it has 2 F at 1.12 to 1.22 Å. At a charge of −1, it has 1 Ge at 1.48 Å.", "HSE06 often makes so wide a gap too narrow, by a few tenths of an eV or, in the widest, by over 2 eV, so levels may lie further from one edge or both than is given, and one just inside the true gap may be missed."]}, "run_times": {"this_property": ["Our DFT code, r²SCAN single point (18 atoms, 75 k-points): 6 s on 4 vCPUs (AMD EPYC).", "Our DFT code, HSE06 single point with band energies (18 atoms, 32 k-points, bands at 1 k-point): 19 s on 16 vCPUs (Intel Xeon).", "Our DFT code, r²SCAN single point with band energies (18 atoms, 128 k-points, bands at 4 k-points): 16 s on 4 vCPUs (Intel Xeon).", "Our DFT code, r²SCAN DFPT Γ-point phonons, permittivity and Born charges with their ground state (18 atoms, 75 k-points, further k-points of its own for the field's response): 36 s on 16 vCPUs (AMD EPYC).", "pydefect, finite-size charge corrections, 14 runs: 2 to 3 s each on 4 vCPUs, summing to 29 s.", "Its runs, timed or not, include those on the perfect crystal, and the semilocal search for the defect's structures."]}}